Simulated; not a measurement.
{"step": "Sc(CH3C(CH2)CH3)Br2* → ScBr2* + CH3C(CH2)CH3*", "face": "Al₃Sc(111)", "about": "Part of a network of reactions for the thermal atomic layer deposition of Al3Sc on itself. The slab was cut from the crystal at rev-vdW-DF2's lattice (a = 4.094 Å), and is 7.3 Å thick, with its lowest 50% of atoms held and Al and Sc outermost. In rev-vdW-DF2 it had the lowest surface energy of 9 endings of 5 low-index faces that aren't polar, each in its smallest cell, at chemical potentials midway between those of the film's equilibria with its two neighbouring solids. In rev-vdW-DF2's tests of this slab with Cl, CO and an adatom, a finer k-mesh than the energies' moved an energy of adsorption by up to 0.03 eV (2.3%), a wider cell (where the site was the same) by 0.04 eV (2.8%), and more held layers by 0.11 eV (7.6%), where the percentages are of those energies' mean size.", "method": "Plane-wave PAW DFT in our DFT code. rev-vdW-DF2 made the structures and vibrations, from starts that learned potentials proposed, and r²SCAN+rVV10, optB88-vdW and RPBE are single points on those structures. optB88-vdW is close kin to rev-vdW-DF2, so their agreement shows little, and RPBE has no dispersion, so it binds large fragments too weakly. A star marks what is adsorbed. Each fragment is alone in its cell on a clean face, where a film that grows is crowded and rough. Energies are electronic, with no zero-point energy unless they say so. The slab is Al48Sc16, with its lowest 32 atoms held, in a cell of 1.16 nm² by 27.5 Å, with a dipole correction. Its k-mesh is 2×2 shifted for structures and 3×3 shifted for energies, which are extrapolated from a Gaussian smearing of 0.2 eV. Each energy had a search for lower electronic states. rev-vdW-DF2's also tested for a magnet, and the other methods have spin only where it found one. Wavenumbers are with the slab held still, so by the reduced mass the stretch of a bond to one of its atoms is too low, by up to about half where that atom is much the lighter. Reactants and products are each at their lowest found, and apart, from runs that aren't among those timed here. Atoms count as bonded within 1.22 times the sum of their covalent radii plus 0.1 Å, and hollows of different stacking aren't told apart.", "search": "The learned potential PET-MAD began 32 scans, and refined the lowest, which it also tried at 24 other places. Another learned potential climbed from 32 copies of the lowest tops. DFT tried 2 of the lowest paths, and a lower one may exist. Moves between sites and conformers are taken to be faster than the step. One calculator jumped between all these structures, which is the likely cause of any warning on its trajectory's energy.", "known_errors": ["Against 15 barriers of small molecules on Ru, Rh, Ir and NiAl, derived from measurements (three are those of functionals that match molecular beams, one of them RPBE), the mean absolute error was 0.41 eV (46% of the mean size) in rev-vdW-DF2, 0.50 (55%) in r²SCAN+rVV10, 0.35 (39%) in optB88-vdW and 0.16 (18%) in RPBE. On average rev-vdW-DF2 put the 7 from the gas 0.56 eV (77%) too low, the 5 splittings on the surface 0.29 eV (31%) too low and the 3 recombinations 0.28 eV (22%) too high. In rev-vdW-DF2, 29 differences between them of over 0.2 eV (0.87 on average) were 58% off, and 86% had the right sign. So rev-vdW-DF2 missed our pass mark (0.2 eV and 25%, with differences under 50% off and 85% right in sign). RPBE met it. Trends between faces are barely tested. No measured case had a halogen, a precursor or a large ligand, or was on Mo or a silicide.", "In all 26 whole reactions that were checked against tabulated enthalpies (of metal halides, carbonyls and RuO₄), all four methods put the way from the gaseous precursor to the film too far uphill, by a mean 1.6 to 1.9 eV a molecule (47% to 57% of the mean size). Their spread doesn't show this error, and how it's shared among the steps is unknown.", "A random 162 steps were searched again on PET-MAD alone, about three times as hard and from another seed. In rev-vdW-DF2 its top was over 0.1 eV lower (about 14% of a typical barrier) in 24, and that much higher in 11. Only 10 of the lower ones were converged saddles that lead to the products, and those were at most 0.5 eV lower.", "As a test of the program alone, VASP made r²SCAN+rVV10 single points on the same structures for 1099 steps of smaller fragments without spin. Its barriers differed from our DFT code's by a mean 0.004 eV (0.6% of their mean size), and by at most 0.03."], "outcome": "The top is a saddle that was converged on DFT's forces, with a negative curvature along its mode. DFT relaxations from its two sides gave the structures before and after it. Those could stop at 0.05 eV/Å, so either may be a shelf and no true minimum.", "top_above_the_reactants_eV": {"rev-vdW-DF2": 0.76, "r²SCAN+rVV10": 0.86, "optB88-vdW": 0.81, "RPBE": 1.03, "range": "0.27 eV, 31% of their mean size (0.10 eV without RPBE)"}, "reaction_energy_eV": {"rev-vdW-DF2": 0.42, "r²SCAN+rVV10": 0.47, "optB88-vdW": 0.44, "RPBE": 0.31, "range": "0.16 eV, 39% of their mean size (0.05 eV without RPBE)", "signs": "agree"}, "rates": {"about": "By transition-state theory, at kT/h over the highest in free energy of the top and the two sides, with no tunnelling, diffusion or count of equivalent paths. Where two fragments meet, a constant is per site, and is to be multiplied by both coverages. The adsorbate's atoms vibrate harmonically on a rigid slab, with imaginary modes and those under 50 cm⁻¹ raised to that, which understates the entropy of what is loosely bound.", "°C": [200, 300, 400], "forward": {"rev-vdW-DF2_zero_point_change_to_the_top_eV": -0.07, "rev-vdW-DF2_prefactor_over_the_top_at_300_°C_per_s": "6.0e+11", "log10_rate_constant_per_s": {"rev-vdW-DF2": [4.5, 5.7, 6.6], "r²SCAN+rVV10": [3.4, 4.9, 5.9], "optB88-vdW": [3.9, 5.3, 6.2], "RPBE": [1.6, 3.4, 4.6], "range": [2.9, 2.3, 2.0], "range_without_RPBE": [1.1, 0.8, 0.7]}}, "backward": {"rev-vdW-DF2_zero_point_change_to_the_top_eV": -0.08, "rev-vdW-DF2_prefactor_over_the_top_at_300_°C_per_s": "1.7e+11", "log10_rate_constant_per_s": {"rev-vdW-DF2": [8.5, 8.9, 9.3], "r²SCAN+rVV10": [8.0, 8.5, 8.9], "optB88-vdW": [8.1, 8.6, 9.0], "RPBE": [4.5, 5.7, 6.5], "range": [4.0, 3.2, 2.8], "range_without_RPBE": [0.5, 0.4, 0.4]}}}, "in_rev-vdW-DF2": {"apart": {"Sc(CH3C(CH2)CH3)Br2*": "Sc to 3 Al; Br to 1 Sc (×2)", "ScBr2*": "Sc to 3 Al and 2 Sc; Br to 1 Sc (×2)", "CH3C(CH2)CH3*": "no bond to the slab"}, "along_the_path": {"before": {"eV_against_the_top_on_the_structures_mesh": -0.13, "parting_Sc1–C8_Å": 2.66, "bonded": "Sc to 3 Al and 1 Sc; Br to 1 Sc (×2); C to 1 Al and 1 Sc; C to 1 Sc"}, "top": {"eV_against_the_top_on_the_structures_mesh": 0.0, "parting_Sc1–C8_Å": 3.37, "bonded": "Sc to 3 Al and 1 Sc; Br to 1 Sc (×2); C to 1 Al and 1 Sc; C to 1 Sc (×2)"}, "after": {"eV_against_the_top_on_the_structures_mesh": -0.18, "parting_Sc1–C8_Å": 4.98, "bonded": "Sc to 3 Al and 2 Sc; Br to 1 Sc (×2); C to 1 Al and 1 Sc (×2); C to 1 Sc; H to 1 Sc"}}, "at_the_top": {"bonds_to_the_slab_Å": {"Sc1–Al(s)": [2.72, 2.9, 2.92], "Sc1–Sc(s)": [3.69], "Br2–Sc(s)": [2.85], "Br3–Sc(s)": [2.85], "C4–Al(s)": [2.19], "C4–Sc(s)": [2.57], "C7–Sc(s)": [2.33], "C8–Sc(s)": [2.74]}, "own_bonds_Å": {"Sc1–Br2": 2.59, "Sc1–Br3": 2.59, "C4–C7": 1.48, "C7–C8": 1.51, "C7–C12": 1.51}, "bader_charge_e": -0.96, "bader_charges_e": {"Sc1": 1.42, "Br2": -0.7, "Br3": -0.7, "C4": -0.62, "C7": -0.22, "C8": -0.06, "C12": 0.03}, "work_function_eV": {"clean": 4.43, "with_it": 4.13}, "d_band_centre_of_the_bonded_atoms_when_clean_eV": 1.95, "largest_move_of_a_slab_atom_Å": 0.31, "wavenumbers_cm-1": "30i 32 36 53 79 87 88 90 121 133 170 188 212 233 240 254 267 382 400 455 628 747 910 942 959 987 1014 1046 1212 1223 1346 1359 1361 1380 1421 1429 1444 2518 2755 2863 2872 2947 2949 2986 3004", "structure_Å": "Sc1 0.00 0.00 2.03; Br2 -1.98 1.46 2.83; Br3 0.24 -2.46 2.81; C4 2.28 3.51 1.95; H5 1.31 3.19 2.37; H6 2.48 4.55 2.25; C7 3.43 2.65 2.30; C8 3.04 1.26 2.76; H9 3.88 0.70 3.18; H10 2.63 0.60 1.93; H11 2.23 1.31 3.52; C12 4.55 3.27 3.10; H13 5.45 2.63 3.12; H14 4.24 3.43 4.16; H15 4.85 4.25 2.71; Sc(s) 0.28 -3.08 0.03; Al(s) 0.24 1.80 -0.23; Al(s) 1.73 -0.65 -0.23; Al(s) -1.25 -0.69 -0.29; Sc(s) -2.58 1.82 0.07; Sc(s) 3.13 1.93 0.10; Al(s) 1.71 4.40 0.03"}}, "run_times": ["a search for a fragment's poses with the learned potential PET-MAD (79 atoms): 590 s on 16 vCPUs (AMD EPYC).", "a search for a step's saddles with the learned potential PET-MAD (79 atoms): 1,597 s on 16 vCPUs (AMD EPYC).", "rev-vdW-DF2 search for a saddle and its ends in our DFT code, with the learned potential PET-MAD choosing the steps, 2 runs (79 atoms): 281 to 837 s each on 16 vCPUs (AMD EPYC, Intel Xeon).", "rev-vdW-DF2 relaxation of a slab in our DFT code (64 atoms): 17 s on 16 vCPUs (AMD EPYC).", "rev-vdW-DF2 single point on a slab in our DFT code, with a search for lower electronic states, 3 runs (64 to 79 atoms): 16 to 152 s each on 16 vCPUs (AMD EPYC).", "r²SCAN+rVV10 single point on a slab in our DFT code, with a search for lower electronic states, 2 runs (64 to 79 atoms): 87 to 153 s each on 16 vCPUs (AMD EPYC, Intel Xeon).", "optB88-vdW single point on a slab in our DFT code, with a search for lower electronic states, 2 runs (64 to 79 atoms): 23 to 67 s each on 16 vCPUs (AMD EPYC, Intel Xeon).", "RPBE single point on a slab in our DFT code, with a search for lower electronic states, 2 runs (64 to 79 atoms): 19 to 24 s each on 16 vCPUs (AMD EPYC).", "searches for saddles and their ends with a learned potential, and not DFT (79 atoms): 30 s on one shared H100.", "rev-vdW-DF2 force constants of an adsorbate by finite differences in our DFT code, 3 runs (79 atoms): 421 to 808 s each on 16 vCPUs (AMD EPYC, Intel Xeon)."]}